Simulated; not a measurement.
{"material": "amorphous SiO₂/largely crystalline HfO₂ with an oxide layer of 75% Sm and 25% Ga", "family": "dipole layers between amorphous silica and largely crystalline hafnia", "design": {"dopant": "Sm", "codopant": "Ga", "share": 25}, "added_cations_1e14_per_cm2": {"Ga": 1.81, "Sm": 5.44}, "method": "Learned potentials made this structure. NEP89 quenched the two films, and PET-MAD relaxed them, and then, with every mass set to 25 u, melted the middle of the stack at 5000 K, held it at 3200 K for 4.5 ps, cooled it to 1400 K in 9 ps and then to 100 K, and relaxed it. r²SCAN in our DFT code at 500 eV (PAW, Γ point, dipole correction) then relaxed it for up to 12 steps, towards 0.12 eV/Å. Atoms tagged 0 stayed where the potentials put them, and those tagged 2 moved as one body. The undoped stacks' and crystalline oxides' values were calculated beforehand in our DFT code, with the same PAW files. A threshold shift is the vacuum step of a blank, which is the same stack with a layer of HfO₂, less this stack's. The learned potential is poor for open 4f shells, so it melted Y in place of Sm, and only the DFT relaxation tells the two apart. There Sm is trivalent, with its 4f electrons held in the core, so their levels are left out of the gap.", "check_against_measurements": "This method missed its check: for six elements, differences between mean shifts were 0.32 V off, where 0.25 was allowed and predicting no change gives 0.44. That supports a large change's direction, and not its size. The other quantities are unchecked. No measured shift was compared for Ga. No measured shift was compared for Sm.", "limits": "There is no silicon channel, gate metal or fixed charge, and the layer was put at the interface by hand. The potentials have no explicit long-range electrostatics. PET-MAD's energies favour large dipoles more than r²SCAN's do, so it probably exaggerates differences between layers. The slab's free faces can set its gap. The melt's height is fixed by an assumed volume for each oxide, which the added thickness mostly repeats.", "note": "This is one small glass. Its step scatters from glass to glass by 0.6 to 1.2 V, depending on the layer, so only the mean of many is a prediction. A state's shares are as our DFT code divides it among the atoms, and another division would give other shares.", "caution": "Some of these results are doubtful; see the notes after them.", "zero_of_the_shifts": "The blank only adds HfO₂ to HfO₂, which should shift nothing, yet its vacuum step lies 0.26 ± 0.05 V from that of the stack with no layer, for an unknown cause. So the zero of these shifts is unsure by about that much, and those from the blank were mostly more negative than the measured ones.", "threshold_shift_of_all_cells_V": {"mean": -0.354, "standard_error": 0.072, "cells": 126, "mean_from_the_stack_with_no_layer": -0.102}, "r2SCAN": {"vacuum_step_hafnia_less_silica_eV": -0.801, "slab_gap_eV": 4.139, "highest_filled_state_shares": {"O": 0.95, "Si": 0.0, "Hf": 0.05, "Sm": 0.0, "Ga": 0.0}, "lowest_empty_state_shares": {"O": 0.45, "Si": 0.0, "Hf": 0.31, "Sm": 0.24, "Ga": 0.0}, "threshold_shift_V": -0.226, "largest_force_left_eV_per_angstrom": 0.164, "dopants": {"Ga": {"effective_coordination_number": 3.96, "oxygen_bond_angstrom": 1.86, "share_of_its_oxygens_on_Si": 0.0, "share_of_its_oxygens_on_Hf": 0.71}, "Sm": {"effective_coordination_number": 5.01, "oxygen_bond_angstrom": 2.326, "share_of_its_oxygens_on_Si": 0.38, "share_of_its_oxygens_on_Hf": 0.66}}, "Si_O_Si_bridges": 42, "oxygens_on_one_Si": 12, "O_O_bonds": 0}, "structure_from_the_learned_potentials": {"cell_angstrom": [10.5, 10.5, 29.0], "elements": "O Si O Si O O O O O O Si O Si O O O O Si O Si O O O Si O O Si O O O O Si Si Si O O Si O Si O O O O O O O Si Si Si O Si O Si Si O Si O O O O Si O Si Si O O O O O O Si O O Hf O O O O O O O Hf O O Hf O O Hf Hf Hf Hf O O O O O Hf O O O O O Hf O Hf Hf Hf O Hf O Hf Hf O O O Hf O Hf Hf O O O O Hf O O O O O O Hf O O Hf O O Hf O O Hf Hf O O O O Sm O Sm Sm Ga O Ga O Sm O O Sm O O O O Sm O O", "tags": "10001100010110110101101110011001111100011100111000100111100001000000010011211212221112221112221121211221212112211211211221221222211222112112221111111111111111111111", "positions_angstrom": [[8.8, 3.432, 14.41], [8.499, 0.38, 6.422], [6.005, 5.307, 8.015], [9.253, 5.872, 6.958], [5.572, 1.914, 12.109], [6.962, 3.73, 9.918], [2.183, 1.842, 8.203], [8.112, 10.235, 7.866], [0.698, 2.908, 6.283], [6.293, 9.024, 9.418], [9.8, 2.844, 7.13], [8.27, 5.882, 10.459], [1.045, 2.267, 9.254], [5.594, 0.103, 7.396], [1.446, 3.841, 9.519], [8.181, 1.677, 12.178], [1.512, 9.627, 7.872], [6.996, 8.705, 10.873], [10.091, 1.973, 8.466], [9.162, 7.053, 9.829], [4.311, 3.972, 9.72], [7.318, 10.379, 5.41], [6.747, 1.032, 9.775], [2.823, 4.441, 10.203], [6.891, 10.018, 11.831], [7.854, 5.862, 6.125], [1.434, 7.113, 6.108], [0.982, 0.057, 12.676], [2.43, 8.456, 9.886], [1.994, 0.681, 5.843], [9.397, 4.352, 7.496], [0.284, 10.169, 14.075], [1.408, 1.587, 12.283], [9.078, 2.746, 12.972], [9.578, 0.652, 14.495], [6.411, 7.507, 11.708], [5.011, 2.874, 6.208], [5.503, 6.865, 5.907], [4.252, 7.87, 5.915], [8.588, 8.427, 10.434], [1.807, 7.03, 12.2], [1.253, 1.547, 10.67], [9.069, 6.907, 8.221], [4.816, 9.271, 5.199], [0.208, 6.799, 10.341], [2.752, 6.02, 9.935], [7.635, 4.576, 11.134], [2.5, 8.381, 8.264], [2.096, 2.129, 6.599], [8.59, 2.023, 6.4], [1.8, 7.144, 10.591], [5.71, 4.23, 5.626], [5.738, 3.947, 8.891], [9.444, 7.531, 14.772], [9.029, 3.999, 11.834], [6.784, 1.098, 11.452], [0.256, 2.637, 12.87], [1.685, 7.072, 7.728], [0.053, 6.23, 5.99], [9.991, 10.393, 6.116], [1.025, 9.971, 6.342], [6.563, 4.703, 12.315], [6.66, 10.376, 8.578], [6.28, 5.552, 6.414], [3.852, 8.416, 7.382], [5.303, 1.534, 5.326], [3.381, 3.003, 6.174], [5.571, 2.79, 7.752], [1.128, 8.597, 5.513], [4.588, 5.921, 13.633], [5.718, 0.02, 5.773], [2.946, 6.941, 5.422], [10.11, 7.273, 16.268], [0.894, 3.404, 18.349], [6.351, 9.046, 21.981], [3.941, 3.821, 15.323], [1.221, 9.869, 20.186], [6.348, 3.8, 21.982], [2.779, 7.4, 15.745], [8.101, 3.474, 23.793], [8.101, 8.725, 23.794], [4.599, 4.914, 22.276], [3.815, 8.885, 13.596], [1.636, 5.33, 14.337], [10.014, 10.183, 19.249], [9.849, 9.048, 21.977], [1.107, 1.031, 23.741], [8.099, 10.163, 22.268], [10.305, 1.179, 16.336], [3.113, 5.466, 19.148], [8.23, 4.121, 16.307], [9.853, 1.073, 21.786], [4.601, 1.031, 23.74], [2.847, 3.801, 21.983], [6.75, 5.206, 15.357], [8.196, 10.373, 20.112], [4.601, 10.162, 22.268], [5.729, 1.349, 18.716], [1.098, 3.472, 23.801], [5.197, 1.006, 15.524], [2.405, 9.159, 17.838], [6.35, 6.324, 21.791], [2.849, 7.578, 23.372], [7.856, 5.18, 20.156], [2.849, 2.325, 23.368], [6.514, 1.352, 16.853], [9.85, 2.327, 23.369], [1.713, 7.059, 19.127], [1.485, 7.53, 17.118], [1.095, 8.725, 23.795], [1.1, 4.912, 22.275], [8.185, 8.164, 17.374], [8.486, 2.033, 16.612], [2.852, 1.078, 21.78], [7.727, 6.221, 17.724], [2.893, 8.701, 19.676], [4.596, 3.472, 23.796], [6.366, 9.993, 19.446], [3.088, 7.11, 13.827], [9.853, 3.797, 21.982], [8.093, 1.035, 23.738], [1.062, 4.702, 19.975], [1.106, 6.284, 23.744], [1.098, 10.164, 22.267], [6.994, 9.923, 17.485], [2.854, 6.328, 21.788], [2.848, 9.052, 21.986], [9.849, 6.323, 21.791], [8.102, 6.283, 23.746], [9.247, 6.304, 13.746], [6.22, 6.131, 19.354], [6.348, 1.074, 21.782], [4.601, 8.721, 23.794], [6.351, 7.575, 23.373], [9.718, 9.977, 17.235], [1.952, 5.308, 17.331], [9.85, 7.58, 23.37], [1.117, 2.856, 16.32], [4.27, 7.189, 19.637], [6.348, 2.326, 23.366], [8.102, 4.913, 22.273], [4.6, 6.281, 23.75], [9.62, 8.141, 18.862], [4.714, 4.602, 20.187], [7.96, 8.028, 15.252], [4.507, 3.642, 12.946], [2.811, 1.849, 13.041], [4.26, 2.322, 20.031], [6.701, 6.562, 13.578], [2.198, 4.306, 15.728], [6.795, 8.059, 19.129], [5.261, 4.64, 16.314], [2.907, 3.255, 18.751], [9.699, 6.001, 19.452], [0.16, 1.545, 18.501], [2.659, 4.213, 11.791], [0.424, 5.188, 12.644], [9.719, 4.408, 17.746], [4.44, 10.078, 20.137], [10.401, 8.608, 14.024], [1.367, 0.019, 15.278], [3.51, 0.248, 14.447], [6.476, 3.399, 17.068], [4.805, 5.566, 17.813]]}, "structure_after_r2SCAN": {"cell_angstrom": [10.5, 10.5, 29.0], "elements": "O Si O Si O O O O O O Si O Si O O O O Si O Si O O O Si O O Si O O O O Si Si Si O O Si O Si O O O O O O O Si Si Si O Si O Si Si O Si O O O O Si O Si Si O O O O O O Si O O Hf O O O O O O O Hf O O Hf O O Hf Hf Hf Hf O O O O O Hf O O O O O Hf O Hf Hf Hf O Hf O Hf Hf O O O Hf O Hf Hf O O O O Hf O O O O O O Hf O O Hf O O Hf O O Hf Hf O O O O Sm O Sm Sm Ga O Ga O Sm O O Sm O O O O Sm O O", "tags": "10001100010110110101101110011001111100011100111000100111100001000000010011211212221112221112221121211221212112211211211221221222211222112112221111111111111111111111", "positions_angstrom": [[8.832, 3.036, 14.315], [8.499, 0.38, 6.422], [6.005, 5.307, 8.015], [9.253, 5.872, 6.958], [5.458, 1.303, 12.307], [7.022, 3.654, 9.796], [2.183, 1.842, 8.203], [8.112, 10.235, 7.866], [0.698, 2.908, 6.283], [6.309, 8.927, 9.273], [9.8, 2.844, 7.13], [8.601, 5.595, 10.52], [1.026, 2.179, 9.254], [5.594, 0.103, 7.396], [1.403, 3.739, 9.621], [8.091, 1.233, 12.245], [1.512, 9.627, 7.872], [6.896, 8.378, 10.699], [10.091, 1.973, 8.466], [9.233, 6.914, 9.832], [4.338, 3.88, 9.74], [7.318, 10.379, 5.41], [6.685, 0.878, 9.888], [2.842, 4.348, 10.193], [6.741, 9.574, 11.802], [7.854, 5.862, 6.125], [1.434, 7.113, 6.108], [0.989, -0.42, 12.427], [2.524, 8.387, 9.885], [1.994, 0.681, 5.843], [9.397, 4.352, 7.496], [0.434, 9.649, 13.888], [1.353, 1.152, 12.146], [9.052, 2.336, 12.892], [9.67, 0.042, 14.347], [6.3, 7.065, 11.334], [5.011, 2.874, 6.208], [5.503, 6.865, 5.907], [4.252, 7.87, 5.915], [8.528, 8.209, 10.446], [1.888, 6.835, 12.15], [1.192, 1.27, 10.543], [9.069, 6.907, 8.221], [4.816, 9.271, 5.199], [0.298, 6.816, 10.255], [2.769, 5.91, 9.861], [7.724, 4.352, 11.078], [2.5, 8.381, 8.264], [2.096, 2.129, 6.599], [8.59, 2.023, 6.4], [1.877, 7.063, 10.564], [5.71, 4.23, 5.626], [5.738, 3.947, 8.891], [9.482, 7.056, 14.589], [9.004, 3.51, 11.696], [6.714, 0.67, 11.545], [0.203, 2.154, 12.776], [1.685, 7.072, 7.728], [0.053, 6.23, 5.99], [9.991, 10.393, 6.116], [1.025, 9.971, 6.342], [6.614, 4.432, 12.22], [6.66, 10.376, 8.578], [6.28, 5.552, 6.414], [3.852, 8.416, 7.382], [5.303, 1.534, 5.326], [3.381, 3.003, 6.174], [5.571, 2.79, 7.752], [1.128, 8.597, 5.513], [4.538, 5.457, 13.649], [5.718, 0.02, 5.773], [2.946, 6.941, 5.422], [10.078, 6.627, 16.067], [0.924, 2.729, 18.193], [6.35, 8.228, 21.832], [3.911, 3.242, 15.196], [1.209, 9.138, 20.059], [6.347, 2.981, 21.834], [2.724, 6.873, 15.703], [8.1, 2.655, 23.645], [8.1, 7.906, 23.646], [4.598, 4.095, 22.127], [4.213, 8.246, 13.603], [1.607, 4.836, 14.219], [10.059, 9.534, 19.069], [9.848, 8.229, 21.829], [1.106, 0.213, 23.592], [8.098, 9.344, 22.119], [10.386, 0.568, 16.158], [3.118, 4.784, 19.022], [8.216, 3.631, 16.212], [9.852, 0.254, 21.638], [4.6, 0.213, 23.592], [2.846, 2.982, 21.834], [6.711, 4.683, 15.177], [8.235, 9.582, 19.954], [4.6, 9.343, 22.12], [5.846, 0.657, 18.587], [1.097, 2.653, 23.652], [5.444, 0.477, 15.362], [2.34, 8.511, 17.762], [6.349, 5.505, 21.643], [2.848, 6.759, 23.224], [7.822, 4.414, 19.991], [2.848, 1.506, 23.219], [6.691, 0.746, 16.75], [9.849, 1.508, 23.22], [1.719, 6.374, 19.049], [1.402, 6.899, 17.054], [1.094, 7.906, 23.646], [1.099, 4.093, 22.127], [8.222, 7.5, 17.202], [8.59, 1.469, 16.442], [2.851, 0.259, 21.632], [7.796, 5.516, 17.502], [2.894, 8.0, 19.552], [4.595, 2.653, 23.648], [6.405, 9.274, 19.274], [3.083, 6.681, 13.815], [9.852, 2.978, 21.833], [8.092, 0.216, 23.59], [1.104, 3.964, 19.857], [1.105, 5.465, 23.596], [1.098, 9.345, 22.119], [7.072, 9.257, 17.343], [2.853, 5.509, 21.64], [2.847, 8.233, 21.837], [9.848, 5.505, 21.642], [8.101, 5.465, 23.598], [9.2, 5.929, 13.488], [6.206, 5.411, 19.229], [6.347, 0.255, 21.634], [4.6, 7.902, 23.646], [6.35, 6.757, 23.224], [9.809, 9.357, 17.041], [1.936, 4.712, 17.203], [9.849, 6.761, 23.222], [1.152, 2.262, 16.165], [4.283, 6.484, 19.528], [6.347, 1.508, 23.217], [8.101, 4.095, 22.125], [4.599, 5.462, 23.602], [9.72, 7.491, 18.609], [4.724, 3.894, 20.046], [8.017, 7.608, 15.086], [4.498, 3.297, 12.889], [2.767, 1.492, 12.802], [4.254, 1.547, 19.88], [6.553, 6.391, 13.469], [2.159, 3.75, 15.575], [6.837, 7.324, 18.937], [5.278, 4.041, 16.152], [2.94, 2.603, 18.544], [9.719, 5.322, 19.313], [0.223, 0.878, 18.366], [2.692, 4.075, 11.759], [0.414, 4.817, 12.42], [9.765, 3.737, 17.61], [4.466, 9.347, 19.971], [10.572, 8.074, 13.934], [1.567, -0.452, 14.992], [3.882, -0.146, 14.022], [6.504, 2.802, 16.921], [4.817, 4.901, 17.687]]}, "notes_on_the_results": {"known_limit": "Where our DFT code holds a lanthanide's 4f shell in the core, it uses pslibrary's PAW files with an added f projector. That projector was set by agreement with VASP, so a repeat in VASP isn't wholly independent. "}, "run_times": ["melt and quench of 2 cells with the learned potential PET-MAD, 64 runs (164 atoms): 3,313 to 5,301 s each on 4 vCPUs (AMD EPYC, Intel Xeon).", "r²SCAN relaxation in our DFT code, 128 runs (164 atoms): 157 to 1,051 s each on 16 vCPUs (AMD EPYC, Intel Xeon).", "HSE06 single point in our DFT code, 4 runs (164 atoms): 526 to 1,251 s each on 16 vCPUs (AMD EPYC, Intel Xeon)."]}